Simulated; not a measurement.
{"formula": "Tl5TaSe6", "space_group": "C2/m", "property": "relaxed structure and formation energy", "method": {"name": "r²SCAN+rVV10", "program": "our DFT code"}, "notes": ["A learned potential took the relaxation's first steps, and DFT finished it. No distortion of lower symmetry was looked for, except any that an order of spins or orbitals brings, so the crystal may be unstable against one.", "The values with spin–orbit coupling rest on a further run, with no atom moved. All the others leave it out. In our tests on six compounds, our DFT code and VASP differed by 0.01 eV per atom on average in the coupling's effect on the formation energy.", "The hull is built from a list of measured and predicted phases of these elements, in the same method. Most of those were relaxed by a learned potential and then loosely by DFT, which in a few left the potential's cell as it was.", "In our tests the cohesive energies of 22 transition metals missed by 0.4 eV per atom on average, and a compound carries its elements' errors in proportion.", "Without spin–orbit coupling, which lowers free atoms of Tl, Pb, Bi and Po, the cohesive energy is too high.", "The states at the Fermi level are averaged over about 0.1 eV.", "A label such as Tl1 counts that element's sites, in the structure's order.", "The formation energy is relative to hcp Tl, bcc Ta and trigonal Se.", "Our list of phases has no other structure of this formula, so none was compared."], "values": {"formation_energy_eV_per_atom": -0.541, "energy_above_hull_meV_per_atom": 34, "cohesive_energy_eV_per_atom": 3.57, "band_gap_eV": 0.0, "states_at_fermi_level_per_eV_per_atom": 0.25, "unenhanced_sommerfeld_coefficient_mJ_per_K2_per_mol_of_atoms": 0.59, "density_g_per_cm3": 8.45, "volume_Å3_per_atom": 27.45, "magnetic_order": "none", "formation_energy_with_spin_orbit_eV_per_atom": -0.494, "band_gap_with_spin_orbit_eV": 0.0, "states_at_fermi_level_with_spin_orbit_per_eV_per_atom": 0.25, "dimensions_of_bonding": 3, "is_polar": false, "nearest_neighbours_Å": {"Ta–Se": 2.57, "Tl–Se": 2.95}, "neighbours": {"Tl1": "6 Se (4 at 3.16 and 2 at 3.39 Å) [TlSe₆ octahedron, angles 70 to 110°]", "Tl2": "6 Se (2 at 3.13, 2 at 3.14 and 2 at 3.40 Å) [TlSe₆ octahedron, angles 71 to 103°]", "Tl3": "6 Se (2 at 2.95, 2 at 3.00 and 2 at 3.02 Å) [TlSe₆ octahedron, angles 75 to 98°]", "Ta": "6 Se (4 at 2.57 and 2 at 2.61 Å) [TaSe₆ octahedron]", "Se1": "1 Ta at 2.61 Å and 5 Tl (2 at 3.02, 2 at 3.14 and 1 at 3.39 Å)", "Se2": "1 Ta at 2.57 Å and 5 Tl at 2.95 to 3.40 Å"}, "lowest_mixture_of_other_formulas": [{"formula": "Tl3TaSe4", "space_group": "I-43m", "share_of_atoms": 0.667, "formation_energy_eV_per_atom": -0.677, "structure_is_from": "the Materials Project"}, {"formula": "TlSe", "space_group": "I4/mcm", "share_of_atoms": 0.333, "formation_energy_eV_per_atom": -0.371, "structure_is_from": "the Materials Project"}], "energy_above_that_mixture_meV_per_atom": 34}, "structure": {"cell": {"a": 7.304, "b": 12.465, "c": 7.588, "beta": 107.53}, "sites": [["Tl", "2a", 0, 0, 0], ["Tl", "4g", 0, 0.3235, 0], ["Tl", "4h", 0, 0.1632, 0.5], ["Ta", "2d", 0, 0.5, 0.5], ["Se", "4i", 0.2837, 0, 0.7186], ["Se", "8j", 0.213, 0.3542, 0.7018]], "relaxed_in": "r²SCAN+rVV10", "before_relaxation": {"source": "a calculated one from the Alexandria database", "space_group": "C2/m", "cell": {"a": 7.462, "b": 12.803, "c": 7.657, "beta": 108.42}, "sites": [["Tl", "2a", 0, 0, 0], ["Tl", "4g", 0, 0.3286, 0], ["Tl", "4h", 0, 0.1643, 0.5], ["Ta", "2d", 0, 0.5, 0.5], ["Se", "4i", 0.2874, 0, 0.7159], ["Se", "8j", 0.2123, 0.3565, 0.7034]]}}, "notes_on_the_results": {"notes": ["Through their 6 Se, Tl1 and Tl2 each share edges with 10 Tl and 2 Ta, and corners with 4 Tl (Tl–Se–Tl 162 to 165°) and 2 Ta. Through its 6 Se, Tl3 shares edges with 9 Tl and 3 Ta, and corners with 6 Tl (Tl–Se–Tl 162 to 165°). Through its 6 Se, Ta shares edges with 12 Tl, and corners with 6 Tl.", "No lower state came from starting with parallel spins."], "on_the_method": {"known_error": "On compounds with a large volume per atom in our tests, it missed measured formation enthalpies by 0.06 eV per atom and volumes by 1.7% on average. Its competing phases and elements may have used any of our builds. Put on one zero, their energies agreed within 0.13 meV per atom in nine of ten, but about one magnetic run in fifty ended in another state."}}, "run_times": {"relaxation_and_ground_state": ["The learned potential PET-MAD, first guess at the structure, which DFT may not use (12 atoms): 15 s on 4 vCPUs (Intel Xeon).", "Our DFT code, r²SCAN+rVV10 single point (12 atoms, 3×3×3 k-mesh, spin-polarised): 22 s on 4 vCPUs (Intel Xeon).", "Our DFT code, r²SCAN+rVV10 single point, 3 runs (12 atoms, 96 k-points, light settings): from 9 s to 17 s (spin-polarised) on 16 vCPUs (Intel Xeon), summing to 37 s.", "Our DFT code, r²SCAN+rVV10 relaxation, 2 runs (12 atoms): 28 s (5×5×5 k-mesh, 7 steps) and 33 s (256 k-points, 5 steps) on 16 vCPUs (Intel Xeon).", "Our DFT code, r²SCAN+rVV10 single point with band energies (12 atoms, 160 k-points, bands at 209 k-points): 39 s on 16 vCPUs (Intel Xeon).", "Our DFT code, r²SCAN+rVV10 single point with density of states (12 atoms, 63 k-points, 504-point k-mesh for the density of states): 29 s on 16 vCPUs (Intel Xeon).", "Our DFT code, r²SCAN+rVV10+SOC single point with density of states (12 atoms, 63 k-points, 504-point k-mesh for the density of states): 53 s on 16 vCPUs (Intel Xeon).", "Together these used 61 vCPU-minutes."]}}